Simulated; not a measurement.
{"formula": "KYP2O7", "space_group": "Cmcm", "property": "spin–orbit splittings at the band edges", "method": {"name": "r²SCAN with spin–orbit coupling", "program": "dft", "known_error": "In our tests on 11 semiconductors with no atom heavier than tellurium, r²SCAN's split-off energies were typically 5% under the measured ones (in Carrier and Wei, arXiv:cond-mat/0403409), while its gaps are usually too narrow, and its spin splittings have had only one test against measurement (Sakano et al., arXiv:1205.3005)."}, "notes": ["The bands, and so the gap, were made self-consistent with spin–orbit coupling, with no atom moved.", "The crystal has an inversion, which with time reversal keeps every level twofold, so no band's spins are split.", "The remaining notes are on the crystal's structure and ground state.", "The gap in r²SCAN is typically 20 to 30% too narrow, by our tests."], "values": {"r²SCAN_gap_without_the_coupling_eV": 6.03, "r²SCAN_gap_with_the_coupling_eV": 6.03, "valence_top_at": "Γ", "conduction_bottom_at": "Γ", "valence_spin_splitting_meV": 0, "valence_spin_splitting_coefficient_α_eV_Å": 0, "conduction_spin_splitting_meV": 0, "conduction_spin_splitting_coefficient_α_eV_Å": 0}, "structure": {"cell": {"a": 5.744, "b": 9.21, "c": 12.212}, "sites": [["K", "4c", 0, 0.3027, 0.25], ["Y", "4a", 0, 0, 0], ["P", "8f", 0, 0.3574, 0.6293], ["O", "4c", 0, 0.719, 0.25], ["O", "8f", 0, 0.2301, 0.552], ["O", "16h", 0.2197, 0.4486, 0.6242]], "relaxed_in": "r²SCAN", "starting_structure": "a calculated one from the Materials Project"}, "ground_state": {"method": "r²SCAN", "program": "dft", "energy_above_hull_meV_per_atom": 14, "magnetic_order": "none"}, "notes_on_the_results": {"notes": ["Without the coupling, neither edge is a threefold level that lies clear of the other bands, so no split-off energy is given."]}, "run_times": {"this_property": ["r²SCAN+SOC single point with band energies (22 atoms, 32 k-points, with a search for the band edges over many further k-points): 29 s on 16 vCPUs (AMD EPYC)."]}}